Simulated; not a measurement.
{"formula": "Ti6RuSb2", "space_group": "P-62m", "property": "Mössbauer parameters", "of": {"nucleus": "99Ru"}, "method": {"name": "r²SCAN", "program": "dft", "known_error": "In our tests its isomer shifts missed 11 measured ones by 0.06 mm/s on average, of a range of 1.9."}, "notes": ["The parameters are for atoms at rest. Velocities are for the γ ray of 89.4 keV. The coupling is eQVzz, for the excited level's tabulated quadrupole moment Q of +231 mb (Stone, IAEA, INDC(NDS)-0833, 2021).", "The hyperfine field rests on the calculated magnetic order, leaves out its orbital and dipolar parts, which can be as large, and isn't given as a value. In our tests on two oxides, with parallel spins, it was 0.9 and 2.9 times the measured one.", "The isomer shift is against Ru metal, from the density at the nucleus by a straight line that is fitted to the measured shifts of 11 sites. Four of those are complex ions, which we calculated in salts of our own choice. We haven't compared this nucleus's calculated couplings with measured ones.", "Spin–orbit coupling is left out, which can move the gradients at and beside Sb. In our tests it moved some heavy elements' by next to nothing, and Bi's in Bi₂Se₃ by over half.", "The gradients are those of the magnetic state, whose order, uneven filling of the orbitals or slight distortion can give a site a gradient or an asymmetry that the structure's symmetry forbids."], "caution": "The crystal's structure or ground state is in some doubt; see the notes after the results.", "structure": {"cell": {"a": 7.386, "c": 3.407}, "sites": [["Ti", "3f", 0.3959, 0, 0], ["Ti", "3g", 0.7515, 0, 0.5], ["Ru", "1a", 0, 0, 0], ["Sb", "2d", "1/3", "2/3", 0.5]], "relaxed_in": "r²SCAN", "starting_structure": "a calculated one from the Open Quantum Materials Database"}, "values": {"sites": {"Ru": {"isomer_shift_mm_per_s": 0.39, "quadrupole_coupling_mm_per_s": 1.35, "Vzz_1e21_V_per_m2": 17.4, "asymmetry": 0.01, "Vzz_axis": "along c", "contact_hyperfine_field_T": null}}}, "ground_state": {"method": "r²SCAN", "program": "dft", "energy_above_hull_meV_per_atom": 92, "magnetic_order": "antiferromagnetic", "kind_of_order_is_decided_in_this_method": false}, "notes_on_the_results": {"notes": ["At Ru the calculation gives a contact hyperfine field of zero.", "By Löwdin's projections, Ru's d orbitals hold 7.42 electrons, and dxy + dx²−y² − (dxz + dyz)/2 − dz² is +0.03, with z along the axis of Vzz. These counts move charge from anions to cations, so they compare only between sites with like neighbours, and to about 0.03 electron. A positive imbalance makes Vzz more positive, but uneven p orbitals, which aren't counted, often outweigh it.", "The remaining notes are on the crystal's structure and ground state.", "The magnetic order is undecided, since the lowest states are too close to rank with confidence. DFT often gives a metal weak moments that the real one lacks, so this one's may not be real."]}, "run_times": {"this_property": ["r²SCAN single point with electric field gradients, 2 runs (18 atoms, spin-polarised): 1.9 min (300 k-points) and 2.7 min (640 k-points) on 16 vCPUs.", "r²SCAN single point (18 atoms, 392 k-points, spin-polarised): 2.0 min on 16 vCPUs (AMD EPYC).", "Together these used 1.8 vCPU-hours."]}}